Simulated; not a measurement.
{"formula": "Y2Cu2Si", "space_group": "C2/c", "property": "relaxed structure and formation energy", "method": {"name": "r²SCAN", "program": "dft", "known_error": "On alloys and other crystals with few anions or none in our tests, it missed measured formation enthalpies by 0.05 eV per atom and volumes by 1.5% on average. Its competing phases and elements may have used any of our builds. Put on one zero, their energies agreed within 0.13 meV per atom in nine of ten, but about one magnetic run in fifty ended in another state."}, "notes": ["A learned potential took the relaxation's first steps, and DFT finished it. No distortion of lower symmetry was looked for, except any that an order of spins or orbitals brings, so the crystal may be unstable against one.", "The hull is built from a list of measured and predicted phases of these elements, in the same method. Most of those were relaxed by a learned potential and then loosely by DFT, which in a few left the potential's cell as it was.", "In our tests the cohesive energies of 22 transition metals missed by 0.4 eV per atom on average, and a compound carries its elements' errors in proportion.", "The states at the Fermi level are averaged over about 0.1 eV.", "The formation energy is relative to hcp Y (ferromagnetic in r²SCAN, unlike the real metal; the moments lower that metal by about 40 meV per Y atom), fcc Cu and diamond Si.", "Our list of phases has no other structure of this formula, so none was compared."], "caution": "Some of these results are doubtful; see the notes after them.", "structure": {"cell": {"a": 9.349, "b": 5.482, "c": 7.551, "beta": 102.81}, "sites": [["Y", "8f", 0.1495, 0.129, 0.1497], ["Cu", "8f", 0.1322, 0.3702, 0.5003], ["Si", "4e", 0, 0.639, 0.25]], "relaxed_in": "r²SCAN", "before_relaxation": {"source": "a calculated one from the Alexandria database", "space_group": "C2/c", "cell": {"a": 9.435, "b": 5.492, "c": 7.581, "beta": 102.83}, "sites": [["Y", "8f", 0.1498, 0.129, 0.1507], ["Cu", "8f", 0.1317, 0.3709, 0.4997], ["Si", "4e", 0, 0.645, 0.25]]}}, "values": {"formation_energy_eV_per_atom": -0.445, "energy_above_hull_meV_per_atom": 94, "cohesive_energy_eV_per_atom": 4.58, "band_gap_eV": 0.0, "states_at_fermi_level_per_eV_per_atom": 0.59, "unenhanced_sommerfeld_coefficient_mJ_per_K2_per_mol_of_atoms": 1.4, "density_g_per_cm3": 5.86, "volume_Å3_per_atom": 18.87, "magnetic_order": "antiferromagnetic", "kind_of_order_is_decided_in_this_method": true, "net_moment_μB_per_formula_unit": 0.0, "dimensions_of_bonding": 3, "is_polar": false, "nearest_neighbours_Å": {"Cu–Si": 2.47, "Y–Cu": 2.91}, "neighbours": {"Y": "6 Cu at 2.91 to 3.00 Å, 4 Si (2 at 3.20 and 2 at 3.29 Å) and 5 Y (1 at 3.46, 3 at 3.48 and 1 at 3.50 Å)", "Cu": "2 Si at 2.47 and 2.50 Å, 2 Cu at 2.57 and 2.85 Å and 6 Y at 2.91 to 3.00 Å", "Si": "4 Cu (2 at 2.47 and 2 at 2.50 Å) and 8 Y (4 at 3.20 and 4 at 3.29 Å) [icosahedron]"}, "lowest_mixture_of_other_formulas": [{"formula": "YCuSi", "space_group": "P6_3/mmc", "share_of_atoms": 0.6, "formation_energy_eV_per_atom": -0.736, "structure_is_from": "the Materials Project"}, {"formula": "YCu", "space_group": "Pnma", "share_of_atoms": 0.4, "formation_energy_eV_per_atom": -0.242, "structure_is_from": "the Materials Project"}], "energy_above_that_mixture_meV_per_atom": 94}, "notes_on_the_results": {"notes": ["Only some starts reach its moments, and DFT often gives such a metal moments that the real one lacks, so this one's may not be real."]}, "run_times": {"relaxation_and_ground_state": ["The learned potential PET-MAD, first guess at the structure, which DFT may not use (10 atoms): 15 s on 4 vCPUs (AMD EPYC).", "r²SCAN single point, 2 runs (10 atoms): 13 s (192 k-points, light settings) and 23 s (63 k-points, spin-polarised) on 4 vCPUs (AMD EPYC).", "r²SCAN single point, 11 runs: from 9 s (10 atoms, 192 k-points, spin-polarised, light settings) to 66 s (20 atoms, 270 k-points, spin-polarised) on 16 vCPUs, summing to 5.5 min.", "r²SCAN relaxation, 3 runs: from 13 s (10 atoms, 196 k-points, 5 steps) to 73 s (20 atoms, 270 k-points, spin-polarised, 4 steps) on 16 vCPUs (AMD EPYC), summing to 2.1 min.", "r²SCAN single point with band energies (20 atoms, 270 k-points, bands at 198 k-points, spin-polarised): 68 s on 16 vCPUs (AMD EPYC).", "Together these used 2.4 vCPU-hours."]}}